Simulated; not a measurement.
{"formula": "Ba3(VO)2(PO4)4", "space_group": "P-1", "property": "lattice thermal conductivity", "of": {"temperature_K": 300}, "method": {"name": "the phonons' Boltzmann equation with three-phonon, four-phonon and isotope scattering, and wave-like tunnelling between branches, on forces from r²SCAN", "program": "The DFT code, phono3py 4.13 and FourPhonon 1.3, with our own scripts for the force constants", "known_error": "In our test of r²SCAN near 300 K on 7 crystals with such strongly damped phonons, it was typically a factor of 1.4 from the measured value, and mostly too low."}, "notes": ["The crystal is taken as perfectly ordered, and any mixing of its elements on one kind of site, as in a solid solution, would usually lower the conductivity, and greatly if their masses differ widely.", "The conductivity is a mean over directions, for the perfect lattice as it is at 0 K, whether or not that survives to this temperature.", "The force constants were fitted to the forces in 142 randomly displaced supercells, with Born charges found by perturbation theory with r²SCAN.", "The strongest bonds set the cubic forces' share, which says little of a loosely held atom.", "The carriers' medians are weighted by the heat that each mode carries, and that of the free path needn't be the product of the other two. These medians follow whichever modes still carry the heat, so more scattering can raise them.", "The carriers' speed along a direction is only its part that way, and the figures that name no direction are of the mean.", "Branches are counted from the lowest at each wavevector.", "The phonons' mesh has 225 wavevectors, and a listed mode's share of the heat is that of all its equivalent wavevectors together. The modes nearest Γ also stand for the longer waves that the mesh misses, so their shares, and those of the lowest frequencies, depend on the mesh. The four-phonon rates are sampled at random, so the lifetime and share of a mode that is scattered mostly that way can be far off.", "Tunnelling between branches is in the conductivity, and is left out of the shares of the heat and of the medians.", "An element's sites are numbered in the order in which the structure lists them.", "Wavevectors q are in the reciprocal axes of the conventional cell.", "The remaining notes are on the crystal's structure and ground state.", "The gap in r²SCAN is typically 20 to 30% too narrow, by our tests."], "caution": "Some of these results are doubtful; see the notes after them.", "values": {"conductivity_W_per_m_K": 1.1, "conductivity_by_axis_W_per_m_K": {"a": 1.5, "b": 0.9, "c": 0.87}, "principal_conductivities_W_per_m_K": [0.77, 0.94, 1.6], "isotopically_pure_conductivity_W_per_m_K": 1.1, "conductivity_in_100_nm_grains_W_per_m_K": 1.0, "conductivity_by_axis_within_one_100_nm_grain_W_per_m_K": {"a": 1.5, "b": 0.83, "c": 0.81}, "frequency_below_which_heat_is_carried_in_100_nm_grains_cm-1": {"50%": 74, "90%": 427}, "percent_of_heat_by_the_lowest_three_branches_in_100_nm_grains": 44, "lattice_thermal_diffusivity_mm2_per_s": 0.54, "isochoric_heat_capacity_MJ_per_m3_K": 1.99, "heat_carriers": {"median_free_path_nm": 2.4, "median_speed_km_per_s": 2.0, "median_lifetime_ps": 1.5, "percent_of_heat_capacity_that_carries_half_the_heat": 2.3}, "heat_carriers_along_the_best_direction": {"median_speed_km_per_s": 1.5, "median_lifetime_ps": 0.94, "percent_of_heat_capacity_that_carries_half_the_heat": 3.8}, "heat_carriers_along_the_worst_direction": {"median_speed_km_per_s": 1.4, "median_lifetime_ps": 3.4, "percent_of_heat_capacity_that_carries_half_the_heat": 0.43}, "frequency_below_which_heat_is_carried_cm-1": {"50%": 63, "90%": 410}, "percent_of_heat_by_frequency_cm-1": {"0 to 100": 62, "100 to 200": 9, "200 to 300": 7, "300 to 400": 12, "400 to 500": 5, "500 to 600": 2, "over 600": 4}, "percent_of_heat_by_branch": {"1": 15, "2": 20, "3": 14, "4": 2, "5": 1, "6": 2, "7 to 81": 45}, "modes_that_carry_the_most_heat": [{"branch": 3, "at": "q = (0, 1/5, 0)", "equivalent_wavevectors": 2, "frequency_cm-1": 39, "speed_km_per_s": 5.1, "lifetime_ps": 7.2, "percent_of_heat": 4.5}, {"branch": 2, "at": "q = (1/9, 0, 0)", "equivalent_wavevectors": 2, "frequency_cm-1": 24, "speed_km_per_s": 2.8, "lifetime_ps": 16, "percent_of_heat": 3.0}, {"branch": 3, "at": "q = (1/9, 0, 0)", "equivalent_wavevectors": 2, "frequency_cm-1": 42, "speed_km_per_s": 4.1, "lifetime_ps": 4.5, "percent_of_heat": 1.9}, {"branch": 2, "at": "q = (0, 0, 1/5)", "equivalent_wavevectors": 2, "frequency_cm-1": 22, "speed_km_per_s": 2.9, "lifetime_ps": 9.8, "percent_of_heat": 1.8}, {"branch": 3, "at": "q = (0, 0, 1/5)", "equivalent_wavevectors": 2, "frequency_cm-1": 34, "speed_km_per_s": 4.5, "lifetime_ps": 3.8, "percent_of_heat": 1.7}, {"branch": 1, "at": "q = (0, 1/5, 0)", "equivalent_wavevectors": 2, "frequency_cm-1": 20, "speed_km_per_s": 2.9, "lifetime_ps": 8.1, "percent_of_heat": 1.7}, {"branch": 1, "at": "q = (1/9, 0, 0)", "equivalent_wavevectors": 2, "frequency_cm-1": 23, "speed_km_per_s": 2.7, "lifetime_ps": 8.4, "percent_of_heat": 1.6}, {"branch": 2, "at": "q = (1/9, 1/5, 0)", "equivalent_wavevectors": 2, "frequency_cm-1": 31, "speed_km_per_s": 3.0, "lifetime_ps": 6.7, "percent_of_heat": 1.4}], "heat_capacity_weighted_anharmonic_linewidth_percent_of_frequency": 4.5, "cubic_forces_at_classical_thermal_displacements_percent_of_harmonic": 14, "four_phonon_percent_of_heat_carrying_phonons_scattering": 17, "tunnelling_percent_of_conductivity": 33}, "structure": {"cell": {"a": 4.747, "b": 8.826, "c": 9.494, "alpha": 89.07, "beta": 77.82, "gamma": 79.05}, "sites": [["Ba", "1a", 0, 0, 0], ["Ba", "2i", 0.421, 0.7863, 0.412], ["V", "2i", 0.2522, 0.5998, 0.7682], ["P", "2i", 0.1906, 0.6288, 0.1348], ["P", "2i", 0.2879, 0.1492, 0.2873], ["O", "2i", -0.0031, 0.7548, 0.2378], ["O", "2i", 0.0055, 0.2041, 0.2263], ["O", "2i", 0.0543, 0.4826, 0.1317], ["O", "2i", 0.2042, 0.1006, 0.4431], ["O", "2i", 0.2399, 0.5433, 0.6098], ["O", "2i", 0.2689, 0.6865, 0.9831], ["O", "2i", 0.4417, 0.2886, 0.2932], ["O", "2i", 0.4748, 0.575, 0.1959], ["O", "2i", 0.4717, 0.0162, 0.1895]], "relaxed_in": "r²SCAN", "starting_structure": "a guess, made by putting other elements into another crystal's structure, and relaxing or resizing it with learned potentials"}, "ground_state": {"method": "r²SCAN", "program": "dft", "energy_above_hull_meV_per_atom": 0, "magnetic_order": "none"}, "notes_on_the_results": {"notes": ["The direction of the lowest principal value lies 32° from the normal to a and b.", "The conductivity would be 17% higher without four-phonon scattering, and unchanged in the relaxation-time approximation.", "Our own correction for the longest sound waves, which phono3py's mesh samples poorly, gives 9% of the conductivity.", "The grains' walls are taken to scatter every phonon. The conductivity in grains includes 0.35 W/(m K) of tunnelling, which was calculated again with the walls' scattering added to the modes' widths. The values by axis within one grain include tunnelling.", "Tunnelling isn't calculated again for the mean values without four-phonon scattering and with one isotope of each element, but is held at 0.35 W/(m K).", "By the fitted force constants, the lowest optical mode at Γ is 55 cm⁻¹, with 76% of its kinetic energy on Ba (76% on Ba2) and 15% on O; and the lowest mode of the waves that double the cell, at q = (1/2, 0, 1/2), is 24 cm⁻¹, with 59% of its kinetic energy on Ba (48% on Ba1 and 11% on Ba2) and 34% on O (11% on O2). Under 40 cm⁻¹ the fit can be off by tens of cm⁻¹, and can hide a weak instability. A mode can be low because its atoms are heavy, so these shares needn't show which atom is held most loosely.", "At 300 K its phonons are strongly damped. Heat then also shifts their frequencies, which is left out, and can change the value by a third or more.", "A separate calculation of its harmonic spectrum, by frozen waves, found no imaginary mode at its own wavevectors."]}, "run_times": {"this_property": ["Drawing of randomly displaced supercells: 6 s on 4 vCPUs (Intel Xeon).", "r²SCAN single point, 146 runs: from 6 s (81 atoms, 3 k-points) to 71 s (135 atoms, 4 k-points) on 16 vCPUs, summing to 42 min.", "r²SCAN DFPT permittivity and Born charges with their ground state (27 atoms, 48 k-points, further k-points of its own for the field's response): 79 s on 16 vCPUs (Intel Xeon).", "phono3py and FourPhonon, phonon Boltzmann transport with three-phonon scattering and randomly sampled four-phonon processes, after a fit of force constants to given forces (27 atoms, 225 three-phonon q-points): 34 min on 16 vCPUs (Intel Xeon).", "Together these used 21 vCPU-hours."]}}